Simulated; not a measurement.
{"defect": "Hf in place of Si", "place": "2.0 Å into the Si from interface 1, the (001) interface of Si₀.₇₅Ge₀.₂₅ under Si", "stack": "Si₀.₇₅Ge₀.₂₅ on Si(001)", "series": ["an impurity on one Si site of Si (at atom Si140) in a stack of Si₀.₇₅Ge₀.₂₅ on Si(001), by its element"], "model": "The clean cell has 240 atoms and is 12.2 × 12.2 Å in the plane. It repeats 17 Å of Si₀.₇₅Ge₀.₂₅ and 16 Å of Si, with no vacuum. The cell is a coherent (001) superlattice of 17 Å of Si₀.₇₅Ge₀.₂₅ and 16 Å of Si, with Si's r²SCAN lattice constant in the plane (a = 5.444 Å). The Si₀.₇₅Ge₀.₂₅ is compressed by 0.9%. The alloy is quasi-random, with nearly its mean composition in each plane, and its band edges are those of a small cell that was chosen to match larger random ones'. It was built from the ideal lattices, and r²SCAN relaxed its atoms and, with the alloy ordered, its period.", "method": "Plane-wave PAW DFT in our DFT code, with waves that fade out about a cutoff of 510 eV and end at 561, the one k-point (¼, ¼, ¼) and 0.01 eV of Gaussian smearing. The meta-GGA r²SCAN and the screened hybrid HSE06 each relaxed all the atoms, at a fixed lattice. The learned potential PET-MAD, which knows no charge, relaxed 46 starts near this site and proposed 10 forms. Rough neutral single points, and then the relaxed states' orbitals, suggested which charges could be stable with the Fermi level between about -0.3 and 1.1 eV on HSE06's scale below. No charge past ±4 was tried, nor past ±2 in a cell that differs from the clean one only by an O atom or an added H. r²SCAN relaxed the likeliest forms, and some that were built by rule, with the charge +2, +1, 0 or −1. In each charge that it held, it also relaxed any new form among the lowest two that another learned potential found from those forms and 32 or more distortions. That search had two rounds, whose starts and forms are counted together, repeats included. The second had more and other distortions, and handed up to twice as many forms to r²SCAN. HSE06 relaxed the lowest of them and further starts, with the charge +2, +1 or 0. Each charge's lowest state was then solved again, in every functional, with a free spin and a search for lower electronic states. A charge counts only if it stays at the defect. Its periodic images are removed by this study's own solution of Komsa and Pasquarello's model, with a Gaussian charge and a fitted dipole between layers of calculated permittivity, lined up at the far atoms. As a check, HSE06 relaxed each state again in a cell of twice the area, without that search. A layer's band edges are calculated apart, in the same functional on a k-mesh, and lined up by the potential at its inner atoms. They are the bulk material's, and lack a thin layer's confinement, though a monolayer's are those of the lone sheet. A crystal's have r²SCAN's shift from spin–orbit coupling, which nothing else has, and a glass's lie in the tails of its bands. No energy has vibrations or temperature.", "known_errors": "Against 10 measured levels of dangling bonds at Si and SiC under SiO₂, HSE06 was 0.58 eV off on average (28% of the gap). That failed our check, as it did no better between like cases than predicting no change. On Si its +1/0 levels were on average 0.31 eV too low (28%), and its 0/−1 levels 0.13 eV too high (12%). On SiC those of a C adatom over a second-layer C, which may not be the measured centre, were 2.01 eV too high (62%). Against 46 measured levels of main-group defects in bulk crystals, placed in the middle of such stacks' channels, HSE06 gave a value for 43, and was 0.13 eV off on average (7% of the gap). That missed our marks, but beat predicting no change between like cases. Against 24 measured levels of transition metals placed likewise, HSE06 was 0.18 eV off on average (13% of the gap). That passed our check. Against 7 measured valence offsets of heterojunctions, HSE06 was 0.12 eV off on average (23% of their size). That missed our marks, but beat predicting no change between like cases. HSE06's isotropic hyperfine couplings were a median of 22% from 9 measured ones. That missed our marks, but beat predicting no change between like cases. This stack's HSE06 barrier for holes from Si₀.₇₅Ge₀.₂₅ into Si, as a mean over its interfaces, is 0.04 eV (21%) over the median of 4 laboratories' measurements. A 4×4 k-mesh moved r²SCAN's formation energies of seven defects by up to 0.03 eV (about 1%) in a stack on Si that is 12 Å wide, and a Si vacancy's by 0.18 eV (about 5%) in one of 11 Å. The search for forms had one round unless the method says two, and it can miss a lower one, above all in a glass. After one round, a harder search put some charge over 0.1 eV lower in r²SCAN in 18 of 70 random defects, by 0.55 eV on average (19% of those formation energies) and up to 1.3. After two, a third round did so in 8 of 50 others, by 0.47 eV on average (23% of those formation energies) and up to 1.0. A state with fewer than two unpaired electrons had our DFT code's light search for lower electronic states, and its standard one lowered none of 180 such states. In 139 defects, VASP's r²SCAN levels on the same structures differed by 0.02 eV on average (0.8% of the first layer's HSE06 gap).", "notes": ["In HSE06 these atoms have left their sites in the clean stack, by up to 1.7 Å: in charge +2, Hf241. The energies and levels of such a charge include that rearrangement.", "At a level outside the gap of Si₀.₇₅Ge₀.₂₅, one of the two charges would in time give its carrier to those bands. It stays at the defect here, since this thin cell's gap is wider or its own atoms hold it."], "conventions": "Edges, levels and orbitals count from each functional's own valence edge of Si₀.₇₅Ge₀.₂₅, where that layer comes nearest to the defect. A formation energy has the Fermi level there, and exchanges atoms with hcp Hf and Si. A solid element has its r²SCAN structure, a dense k-mesh, and no spin unless it's Cr, Mn, Fe, Co or Ni. A hybrid's energy for a metal is a doubtful zero, as the program often warned there of an unstable state, and its search lowered Co and Ni by 0.1 to 0.3 eV an atom. Atoms keep their numbers in the clean stack. The near atoms' places count from the defect's centre, with z across the layers. Each is at its periodic image nearest that, so a bond may cross the cell's edge. An IAO charge is an atom's charge in our DFT code's intrinsic atomic orbitals. A distortion includes any shift of whole layers against each other, which so small a cell can exaggerate.", "the_site_in_the_clean_stack_in_HSE06": {"atoms": [{"atom": "Si140", "bonds_angstrom": ["Si 2.354", "Si 2.355", "Si 2.359", "Si 2.362"], "bond_angles_degrees": [108.4, 109.5, 109.5, 109.5, 109.8, 110.1], "iao_charge": 0.0}]}, "band_edges_eV": {"HSE06": {"Si₀.₇₅Ge₀.₂₅": {"valence": 0.0, "conduction": 0.91}, "Si": {"valence": -0.26, "conduction": 0.86}}, "HISS": {"Si₀.₇₅Ge₀.₂₅": {"valence": 0.0, "conduction": 1.17}, "Si": {"valence": -0.28, "conduction": 1.12}}, "TASK": {"Si₀.₇₅Ge₀.₂₅": {"valence": 0.0, "conduction": 0.83}, "Si": {"valence": -0.25, "conduction": 0.75}}, "r²SCAN": {"Si₀.₇₅Ge₀.₂₅": {"valence": 0.0, "conduction": 0.57}, "Si": {"valence": -0.24, "conduction": 0.52}}, "G₀W₀ from HSE06, in the bulk crystal, on HSE06's scale, with no like correction to the defect's levels": {"known_error": "G₀W₀'s edges aren't shown to be better than the hybrids'. It has no vertex terms or vibrations, its gap of Si is 1.41 eV, or 26% over the 1.12 measured at room temperature, and a start from r²SCAN made seven crystals' gaps 6 to 15% narrower.", "Si₀.₇₅Ge₀.₂₅": {"valence": -0.55, "conduction": 0.62}, "Si": {"valence": -0.81, "conduction": 0.6}}}, "lowest held charges as the Fermi level rises through the gap of Si₀.₇₅Ge₀.₂₅": {"HSE06": ["0"], "HISS": ["0"], "TASK": ["0"], "r²SCAN": ["0"]}, "charge_transition_levels": [{"charges": "+2/0", "eV": {"HSE06": -0.27, "HISS": -0.31, "TASK": -0.54, "r²SCAN": -0.39}, "against Si₀.₇₅Ge₀.₂₅": {"under the valence edge": ["HSE06", "HISS", "TASK", "r²SCAN"]}, "in_HSE06": {"both_charges_can_be_the_lowest": true, "mass_weighted_distortion_angstrom_root_u": 22.5, "note": "The two charges differ in their bonds, so the distortion and any relaxation energy include that rebonding, which may have a barrier.", "from the edges of Si₀.₇₅Ge₀.₂₅, eV": {"over_valence": -0.27, "under_conduction": 1.18}, "from the edges of Si, eV": {"over_valence": -0.01, "under_conduction": 1.14}, "eV in a cell of twice the area": -0.3}}], "charge_states": [{"charge": "+2", "formation_energy_eV": {"HSE06": 3.05, "HISS": 3.13, "r²SCAN": 3.18}, "in_HSE06": {"net_spin_moment_mu_B": 0, "atoms": [{"atom": "Hf241", "bonds_angstrom": {"Si125": 2.574, "Si145": 2.577, "Si130": 2.587, "Si135": 2.734, "Ge120": 2.74, "Si115": 2.742, "Si128": 3.148, "Si124": 3.163, "Ge105": 3.205}, "iao_charge": 0.58}], "new_bonds_angstrom": {"Ge105–Hf241": 3.21, "Si115–Hf241": 2.74, "Ge120–Hf241": 2.74, "Si124–Hf241": 3.16, "Si125–Hf241": 2.57, "Si128–Hf241": 3.15, "Si130–Hf241": 2.59, "Si135–Hf241": 2.73, "Si145–Hf241": 2.58}, "largest_move_of_a_host_atom_angstrom": {"within 5 Å": 0.22, "beyond": 0.11}, "localised_orbitals": [{"eV": 0.03, "spin": "both", "filling": 0.0, "share_on_the_near_atoms": 0.51, "largest_shares": {"Si150": 0.28}}], "included_correction_for_periodic_images_eV": 0.2, "near_atoms_angstrom": {"Hf241": [-1.29, -0.44, -0.97], "Si150": [1.79, 0.55, 1.34], "Si130": [0.87, -1.85, -1.25], "Si145": [-1.75, -0.61, 1.56], "Si125": [-0.48, 1.98, -1.32], "Si156": [1.15, 2.38, 2.69], "Si133": [3.61, 1.16, -0.04], "Si152": [2.38, -1.27, 2.71], "Si135": [-3.68, -1.24, 0.09], "Si115": [-2.42, 1.32, -2.73], "Ge120": [-1.11, -2.53, -2.74], "Si131": [-1.24, 3.7, 0.04], "Si116": [1.27, 2.44, -2.79], "Si155": [-2.49, 1.22, 2.8], "Si132": [1.27, -3.74, 0.05], "Si160": [-1.23, -2.5, 2.8], "Si112": [2.53, -1.26, -2.77], "Si128": [-4.23, 0.61, -1.34], "Si124": [-3.03, -3.06, -1.32], "Ge105": [-1.79, -0.57, -4.13]}}, "change of HSE06's formation energy in a cell of twice the area, eV": 0.06, "higher_forms_without_the_electronic_search": {"HSE06": [{"eV_higher": 0.08, "net_spin_moment_mu_B": 0, "new_bonds_angstrom": {"Si125–Hf241": 2.58, "Si131–Hf241": 2.72, "Si141–Hf241": 3.14, "Si145–Hf241": 2.57, "Si148–Hf241": 3.12, "Si150–Hf241": 2.58, "Si155–Hf241": 2.72, "Si156–Hf241": 2.72, "Si165–Hf241": 3.15}}], "r²SCAN": [{"eV_higher": 0.05, "net_spin_moment_mu_B": 0, "new_bonds_angstrom": {"Si125–Hf241": 2.57, "Si131–Hf241": 2.76, "Si141–Hf241": 3.2, "Si145–Hf241": 2.56, "Si148–Hf241": 3.18, "Si150–Hf241": 2.57, "Si155–Hf241": 2.76, "Si156–Hf241": 2.76, "Si165–Hf241": 3.21}}, {"eV_higher": 0.14, "net_spin_moment_mu_B": 0, "new_bonds_angstrom": {"Si110–Hf241": 3.17, "Si112–Hf241": 2.75, "Si116–Hf241": 2.73, "Si122–Hf241": 3.17, "Si125–Hf241": 2.58, "Si126–Hf241": 3.13, "Si130–Hf241": 2.56, "Si133–Hf241": 2.73, "Si150–Hf241": 2.57}}]}}, {"charge": "0", "formation_energy_eV": {"HSE06": 2.5, "HISS": 2.51, "r²SCAN": 2.39}, "in_HSE06": {"net_spin_moment_mu_B": 0, "atoms": [{"atom": "Hf241", "bonds_angstrom": {"Si130": 2.591, "Si150": 2.594, "Si145": 2.596, "Si125": 2.597}, "bond_angles_degrees": [107.2, 108.7, 109.6, 110.1, 110.5, 110.6], "iao_charge": 0.91}], "new_bonds_angstrom": {"Si125–Hf241": 2.6, "Si130–Hf241": 2.59, "Si145–Hf241": 2.6, "Si150–Hf241": 2.59}, "largest_move_of_a_host_atom_angstrom": {"within 5 Å": 0.26, "beyond": 0.06}, "included_correction_for_periodic_images_eV": 0.0, "near_atoms_angstrom": {"Hf241": [0.0, 0.0, 0.0], "Si130": [0.74, -2.02, -1.45], "Si150": [2.01, 0.64, 1.51], "Si145": [-1.99, -0.69, 1.51], "Si125": [-0.66, 2.01, -1.51], "Si131": [-1.21, 3.69, 0.02], "Ge120": [-1.21, -2.49, -2.74], "Si133": [3.71, 1.19, 0.0], "Si116": [1.25, 2.43, -2.78], "Si135": [-3.7, -1.24, 0.01], "Si155": [-2.46, 1.21, 2.78], "Si156": [1.25, 2.45, 2.78], "Si115": [-2.48, 1.26, -2.76], "Si152": [2.48, -1.26, 2.79], "Si160": [-1.22, -2.5, 2.79], "Si112": [2.5, -1.27, -2.78], "Si132": [1.25, -3.75, 0.04]}}, "change of HSE06's formation energy in a cell of twice the area, eV": 0.0, "higher_forms_without_the_electronic_search": {"r²SCAN": [{"eV_higher": 0.04, "net_spin_moment_mu_B": 0, "new_bonds_angstrom": {"Si125–Hf241": 2.54, "Si130–Hf241": 2.52, "Si145–Hf241": 2.54, "Si150–Hf241": 2.78}}, {"eV_higher": 0.11, "net_spin_moment_mu_B": 0, "new_bonds_angstrom": {"Si125–Hf241": 2.54, "Si130–Hf241": 2.53, "Si145–Hf241": 2.79, "Si150–Hf241": 2.53}}, {"eV_higher": 0.15, "net_spin_moment_mu_B": 0, "new_bonds_angstrom": {"Si125–Hf241": 2.79, "Si130–Hf241": 2.53, "Si145–Hf241": 2.53, "Si150–Hf241": 2.53}}]}}], "charges_tried_and_not_held": {"HSE06": {"+1": "a hole lay in the stack's own filled states, wholly or in part"}, "r²SCAN": {"+1": "a hole lay in the stack's own filled states, wholly or in part", "−1": "an electron lay in the stack's own empty states, wholly or in part"}}, "agreement_of_the_functionals": {"formation_energies_of_one_sign": "2 of 2"}, "run_times": ["r²SCAN relaxation in our DFT code (240 atoms): 38 s on 16 vCPUs (AMD EPYC).", "search of the defect's forms with the learned potential PET-MAD, 2 runs (240 atoms): 187 to 275 s each on 16 vCPUs (AMD EPYC, Intel Xeon).", "r²SCAN single point with a search for lower states in our DFT code (240 atoms): 121 s on 16 vCPUs (AMD EPYC).", "r²SCAN rough single points on the proposed forms in our DFT code, 4 runs (240 atoms): 38 to 141 s each on 16 vCPUs (AMD EPYC 9755, Intel Xeon 6975P-C).", "r²SCAN relaxation in our DFT code, 16 runs (240 atoms): 9 to 27 s each on one H100.", "relaxations with a learned potential, and not DFT, 4 runs (240 atoms): 5 to 10 s each on one shared H100.", "r²SCAN single point with a search for lower states in our DFT code, 2 runs (240 atoms): 20 to 21 s each on one H100.", "HSE06 relaxation in our DFT code, 2 runs (240 to 480 atoms): 15 to 34 s each on one H200.", "HSE06 single point with a search for lower states in our DFT code (240 atoms): 36 s on one H200.", "HSE06 relaxation in our DFT code, 6 runs (240 to 480 atoms): 17 to 52 s each on one H100.", "HSE06 single point with a search for lower states in our DFT code, 2 runs (240 atoms): 43 to 52 s each on one H100.", "HISS single point with a search for lower states in our DFT code, 2 runs (240 atoms): 60 to 64 s each on one H100.", "HISS single point with a search for lower states in our DFT code (240 atoms): 59 s on one H200.", "TASK single point with a search for lower states in our DFT code, 2 runs (240 atoms): 19 to 20 s each on one H100.", "TASK single point with a search for lower states in our DFT code (240 atoms): 140 s on 16 vCPUs (AMD EPYC)."]}